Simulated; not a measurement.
{"step": "CHCO* → CHC* + O*", "face": "Mo(321)", "about": "Part of a network of reactions for the thermal atomic layer deposition of Mo on itself. The slab was cut from the crystal at rev-vdW-DF2's lattice (a = 3.149 Å), and is 8.2 Å thick, with its lowest 45% of atoms held. It has narrow (110) terraces, between close-packed steps. In rev-vdW-DF2's tests of this slab with Cl, CO and an adatom, a finer k-mesh than the energies' moved an energy of adsorption by up to 0.02 eV (0.9%), a wider cell (where the site was the same) by 0.010 eV (0.5%), and more held layers by 0.007 eV (0.4%), where the percentages are of those energies' mean size.", "method": "Plane-wave PAW DFT in our DFT code. rev-vdW-DF2 made the structures and vibrations, from starts that learned potentials proposed, and r²SCAN+rVV10, optB88-vdW and RPBE are single points on those structures. optB88-vdW is close kin to rev-vdW-DF2, so their agreement shows little, and RPBE has no dispersion, so it binds large fragments too weakly. A star marks what is adsorbed. Each fragment is alone in its cell on a clean face, where a film that grows is crowded and rough. Energies are electronic, with no zero-point energy unless they say so. The slab is Mo66, with its lowest 30 atoms held, in a cell of 1.11 nm² by 22.5 Å, with a dipole correction. Its k-mesh is 2×2 shifted for structures and 3×3 for energies, which are extrapolated from a Gaussian smearing of 0.2 eV. Each energy had a search for lower electronic states. rev-vdW-DF2's also tested for a magnet, and the other methods have spin only where it found one. Wavenumbers are with the slab held still, so by the reduced mass the stretch of a bond to one of its atoms is too low, by up to about half where that atom is much the lighter. Reactants and products are each at their lowest found, and apart, from runs that aren't among those timed here. Atoms count as bonded within 1.22 times the sum of their covalent radii plus 0.1 Å, and hollows of different stacking aren't told apart.", "search": "The learned potential PET-MAD began 18 scans and 40 guesses with the bonds half made, and refined the lowest, which it also tried at 24 other places. Another learned potential climbed from 32 copies of the lowest tops. DFT tried 4 of the lowest paths, and a lower one may exist. Moves between sites and conformers are taken to be faster than the step. One calculator jumped between all these structures, which is the likely cause of any warning on its trajectory's energy.", "known_errors": ["Against 15 barriers of small molecules on Ru, Rh, Ir and NiAl, derived from measurements (three are those of functionals that match molecular beams, one of them RPBE), the mean absolute error was 0.41 eV (46% of the mean size) in rev-vdW-DF2, 0.50 (55%) in r²SCAN+rVV10, 0.35 (39%) in optB88-vdW and 0.16 (18%) in RPBE. On average rev-vdW-DF2 put the 7 from the gas 0.56 eV (77%) too low, the 5 splittings on the surface 0.29 eV (31%) too low and the 3 recombinations 0.28 eV (22%) too high. In rev-vdW-DF2, 29 differences between them of over 0.2 eV (0.87 on average) were 58% off, and 86% had the right sign. So rev-vdW-DF2 missed our pass mark (0.2 eV and 25%, with differences under 50% off and 85% right in sign). RPBE met it. Trends between faces are barely tested. No measured case had a halogen, a precursor or a large ligand, or was on Mo or a silicide.", "A random 162 steps were searched again on PET-MAD alone, about three times as hard and from another seed. In rev-vdW-DF2 its top was over 0.1 eV lower (about 14% of a typical barrier) in 24, and that much higher in 11. Only 10 of the lower ones were converged saddles that lead to the products, and those were at most 0.5 eV lower.", "As a test of the program alone, VASP made r²SCAN+rVV10 single points on the same structures for 1099 steps of smaller fragments without spin. Its barriers differed from our DFT code's by a mean 0.004 eV (0.6% of their mean size), and by at most 0.03."], "outcome": "The top is a saddle that was converged on DFT's forces, with a negative curvature along its mode. DFT relaxations from its two sides gave the structures before and after it. Those could stop at 0.05 eV/Å, so either may be a shelf and no true minimum.", "top_above_the_reactants_eV": {"rev-vdW-DF2": 0.36, "r²SCAN+rVV10": 0.34, "optB88-vdW": 0.35, "RPBE": 0.45, "range": "0.11 eV, 29% of their mean size (0.02 eV without RPBE)"}, "reaction_energy_eV": {"rev-vdW-DF2": -1.64, "r²SCAN+rVV10": -1.82, "optB88-vdW": -1.66, "RPBE": -1.57, "range": "0.25 eV, 15% of their mean size (0.18 eV without RPBE)", "signs": "agree"}, "rates": {"about": "By transition-state theory, at kT/h over the highest in free energy of the top and the two sides, with no tunnelling, diffusion or count of equivalent paths. Where two fragments meet, a constant is per site, and is to be multiplied by both coverages. The adsorbate's atoms vibrate harmonically on a rigid slab, with imaginary modes and those under 50 cm⁻¹ raised to that, which understates the entropy of what is loosely bound.", "°C": [200, 300, 400], "forward": {"rev-vdW-DF2_zero_point_change_to_the_top_eV": -0.06, "rev-vdW-DF2_prefactor_over_the_top_at_300_°C_per_s": "9.4e+12", "log10_rate_constant_per_s": {"rev-vdW-DF2": [9.7, 10.3, 10.8], "r²SCAN+rVV10": [9.9, 10.5, 10.9], "optB88-vdW": [9.8, 10.4, 10.9], "RPBE": [8.7, 9.5, 10.1], "range": [1.2, 1.0, 0.8], "range_without_RPBE": [0.2, 0.2, 0.1]}}, "backward": {"rev-vdW-DF2_zero_point_change_to_the_top_eV": -0.01, "rev-vdW-DF2_prefactor_over_the_top_at_300_°C_per_s": "8.1e+12", "log10_rate_constant_per_s": {"rev-vdW-DF2": [-8.3, -4.5, -1.9], "r²SCAN+rVV10": [-10.0, -6.0, -3.1], "optB88-vdW": [-8.3, -4.6, -2.0], "RPBE": [-8.5, -4.8, -2.1], "range": [1.7, 1.5, 1.2], "range_without_RPBE": [1.7, 1.5, 1.2]}}}, "in_rev-vdW-DF2": {"apart": {"CHCO*": "C to 3 Mo; C to 4 Mo; O to 1 Mo", "CHC*": "C to 4 Mo; C to 3 Mo", "O*": "O to 3 Mo"}, "along_the_path": {"before": {"eV_against_the_top_on_the_structures_mesh": -0.3, "parting_C3–O4_Å": 1.38, "bonded": "C to 3 Mo (×2); O to 2 Mo"}, "top": {"eV_against_the_top_on_the_structures_mesh": 0.0, "parting_C3–O4_Å": 1.7, "bonded": "C to 3 Mo; C to 4 Mo; O to 2 Mo"}, "after": {"eV_against_the_top_on_the_structures_mesh": -1.89, "parting_C3–O4_Å": 2.82, "bonded": "C to 3 Mo; C to 4 Mo; O to 2 Mo"}}, "at_the_top": {"bonds_to_the_slab_Å": {"C1–Mo(s)": [2.19, 2.24, 2.33], "C3–Mo(s)": [2.2, 2.26, 2.3, 2.61], "O4–Mo(s)": [2.02, 2.1]}, "own_bonds_Å": {"C1–H2": 1.11, "C1–C3": 1.4, "C3–O4": 1.7}, "bader_charge_e": -1.85, "bader_charges_e": {"C1": -0.59, "H2": 0.08, "C3": -0.41, "O4": -0.93}, "work_function_eV": {"clean": 4.45, "with_it": 4.51}, "d_band_centre_of_the_bonded_atoms_when_clean_eV": -0.2, "largest_move_of_a_slab_atom_Å": 0.16, "wavenumbers_cm-1": "490i 198 298 310 375 447 485 553 711 979 1218 2905", "structure_Å": "C1 0.00 0.00 0.48; H2 -0.45 0.45 1.38; C3 -0.11 -1.39 0.31; O4 -1.38 -1.92 1.31; Mo(s) -1.06 -0.60 -1.51; Mo(s) -0.05 1.84 -0.72; Mo(s) 1.92 -0.07 -0.67; Mo(s) 0.93 -2.56 -1.32; Mo(s) -1.04 -3.47 0.06; Mo(s) -3.04 -1.45 0.10"}}, "run_times": ["a search for a fragment's poses with the learned potential PET-MAD (70 atoms): 299 s on 16 vCPUs (AMD EPYC).", "a search for a step's saddles with the learned potential PET-MAD (70 atoms): 334 s on 16 vCPUs (AMD EPYC).", "rev-vdW-DF2 search for a saddle and its ends in our DFT code, with the learned potential PET-MAD choosing the steps, 2 runs (70 atoms): 432 to 1,437 s each on 16 vCPUs (Intel Xeon).", "rev-vdW-DF2 relaxation of a slab in our DFT code (66 atoms): 29 s on 16 vCPUs (AMD EPYC).", "rev-vdW-DF2 single point on a slab in our DFT code, with a search for lower electronic states, 3 runs (66 to 70 atoms): 15 to 925 s each on 16 vCPUs (AMD EPYC, Intel Xeon).", "r²SCAN+rVV10 single point on a slab in our DFT code, with a search for lower electronic states, 2 runs (66 to 70 atoms): 109 to 127 s each on 16 vCPUs (AMD EPYC).", "optB88-vdW single point on a slab in our DFT code, with a search for lower electronic states, 2 runs (66 to 70 atoms): 31 to 172 s each on 16 vCPUs (AMD EPYC, Intel Xeon).", "RPBE single point on a slab in our DFT code, with a search for lower electronic states, 2 runs (66 to 70 atoms): 29 to 108 s each on 16 vCPUs (AMD EPYC, Intel Xeon).", "searches for saddles and their ends with a learned potential, and not DFT (70 atoms): 24 s on one shared H100.", "rev-vdW-DF2 force constants of an adsorbate by finite differences in our DFT code (70 atoms): 384 s on 16 vCPUs (Intel Xeon)."]}